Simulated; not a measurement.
{"formula": "CoRh5", "space_group": "P-3m1", "property": "magnetic moments under pressure", "method": {"name": "r²SCAN, from cells of slightly less and more volume with the shape and atoms relaxed, at 0 K", "program": "dft", "known_error": "In our tests of r²SCAN on three strongly magnetic metals, the net moment's fall with pressure was within 12% of the measured one in two of them, but three times too small in YFe₂, and in 29 crystals whose d ln m/d ln V was 1 or more, another meta-GGA found no magnetic order in half, and typically differed by a factor of two in the rest."}, "notes": ["The remaining notes are on the crystal's structure and ground state.", "r²SCAN puts the magnetic metals Cr, Fe and Co too low in energy beside many of their compounds, so one that has been made can seem unstable, most of all where that element is among its competing phases.", "r²SCAN can give a metal moments that are too large, or that the real one lacks, and can choose the wrong order."], "caution": "Some of these results are doubtful; see the notes after them.", "structure": {"cell": {"a": 2.671, "c": 12.985}, "sites": [["Co", "1a", 0, 0, 0], ["Rh", "1b", 0, 0, 0.5], ["Rh", "2d", "1/3", "2/3", 0.159], ["Rh", "2d", "1/3", "2/3", 0.6687]], "relaxed_in": "r²SCAN", "starting_structure": "a calculated one from the Alexandria database"}, "values": {"log_moment_slope_with_log_volume": 1.54, "hydrostatic_bulk_modulus_GPa": 260}, "ground_state": {"method": "r²SCAN", "program": "dft", "energy_above_hull_meV_per_atom": 34, "magnetic_order": "ferromagnetic"}, "notes_on_the_results": {"notes": ["With 2% less and more volume (steps of 0.02 in ln V), and the shape and atoms relaxed, in the same magnetic order, the pressure changes by +5.46 and −4.92 GPa, which is a bulk modulus of 260 GPa. Each 1% of volume changes a by 0.34% and c by 0.33%.", "The integral of the spin density's size, which is 0.60 μB per atom, changes by −3.06% when squeezed and by +3.11% when stretched, so d ln m/d ln V is 1.54. The net moment changes by −0.084 and +0.082 μB per formula unit.", "Its elastic constants didn't settle whether the structure is mechanically stable, and these results are for it with its symmetry kept."]}, "run_times": {"this_property": ["r²SCAN relaxation in a fixed cell, 5 runs (6 atoms, 1,296 k-points, spin-polarised): from 11 s (3 steps) to 18 s (1 step) on 16 vCPUs, summing to 68 s."]}}